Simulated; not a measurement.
{"formula": "ICl3", "space_group": "P2_1/c", "property": "point defect", "of": {"defect": "S on Cl's site", "site": ["Cl", "4e", 0.2936, 0.0775, 0.3212]}, "method": {"name": "r²SCAN+rVV10 supercell at one k-point, searched from several starting structures in PBEsol, corrected for its size, and set against HSE06's band edges", "program": "VASP 6.6.1, with our DFT code for the band edges and the permittivity, and pydefect 0.10.1 for the correction", "known_error": "Twenty-four acceptors' levels were 0.26 eV from measured ones on average, and mostly too deep, and localised holes were up to 0.8 eV too deep; formation energies were 0.5 eV off for Schottky and Frenkel pairs, nearly all in halides, and a like calculation of neutral oxygen vacancies was 0.8 eV off."}, "notes": ["The remaining notes are on the crystal's structure and ground state.", "The gap of a halide in r²SCAN+rVV10 is typically 25 to 35% too narrow, by our tests."], "caution": "Some of these results are doubtful; see the notes after them.", "structure": {"cell": {"a": 5.685, "b": 12.338, "c": 7.247, "beta": 108.73}, "sites": [["I", "4e", 0.0509, 0.1597, 0.0186], ["Cl", "4e", 0.2517, 0.7474, 0.3042], ["Cl", "4e", 0.2936, 0.0775, 0.3212], ["Cl", "4e", 0.2935, 0.0869, 0.8313]], "relaxed_in": "r²SCAN+rVV10", "starting_structure": "a guess, made by putting other elements into another crystal's structure, and relaxing or resizing it with learned potentials"}, "values": {"host_band_gap_eV": 2.89, "stable_charges": [1, 0, -1], "transition_levels": [{"charges": "+1/0", "above_valence_band_eV": null, "below_conduction_band_eV": null}, {"charges": "0/-1", "above_valence_band_eV": 1.65, "below_conduction_band_eV": 1.24, "kind": "hole localised at the defect"}], "formation_energy_with_fermi_level_at_valence_band_top_eV": {"+1": 1.89, "0": 2.78, "-1": 4.43}, "formation_energy_with_fermi_level_in_mid_gap_eV": 2.78, "growth_for_these_energies": {"chemical_potentials_from_elements_at_0_K_eV": {"S": -1.43, "Cl": -0.12}, "in_equilibrium_with": ["I₂ gas at 1000 K and 1 bar", "solid (SCl₃)(ICl₆) (structure by analogy)"]}, "unpaired_electrons": {"+1": 0, "0": 1, "-1": 0}, "capture_of_a_carrier": {"charge_before": 0, "captures": "electron", "zero_phonon_line_eV": 1.24, "relaxation_energy_eV": 0.76, "mean_phonon_energy_meV": 26, "huang_rhys_factor": 29.5, "classical_barrier_to_nonradiative_capture_eV": 0.08, "emission_peak_if_radiative_eV": null, "emission_width_at_300_K_eV": null}}, "ground_state": {"method": "r²SCAN+rVV10", "program": "our DFT code", "energy_above_hull_meV_per_atom": 0, "magnetic_order": "none"}, "notes_on_the_results": {"notes": ["Charges from +1 to −1 were calculated, in a supercell of 48 atoms whose images lie 10.5 Å apart. There, at one mean-value k-point, away from Γ, VASP relaxed eleven defect structures with PBEsol, and then, with r²SCAN+rVV10, the best at each charge that the defect held. A relaxation stops, often at its first step in the second functional, once it is predicted to gain under 4 meV more in the first or 8 meV in the second, and that gain is counted. One that runs out of steps may have up to 50 meV left. The size correction (after Kumagai and Oba) uses a static permittivity of 4.5 to 11.6 by axis. Of three sites it is on the one that is lowest at a charge of −1, by 0.31 and 0.58 eV in PBEsol. Its other charges were started only there, and on another site its levels may differ.", "Aligned by the mean electrostatic potential, HSE06's valence-band top lies 0.50 eV below r²SCAN+rVV10's, and its conduction-band bottom 0.27 eV above r²SCAN+rVV10's, whose gap is 2.12 eV with the supercell's settings. These values leave out spin–orbit coupling, which narrows the ground state's gap by 0.02 eV. Unless it is said below, a deep level stays put while those edges move, so its depth changes by that edge's shift.", "The level (+1/0) isn't settled, since if the localised hole comes out too deep, it comes out too near the valence band. The crossing (+1/−1) doesn't depend on that, and lies 1.27 eV above the valence-band top. At the level (0/−1) the hole is localised on and around one I (one with 2 Cl neighbours). Its energy is taken from the orbital that it empties, in the distorted cell with that orbital filled, since r²SCAN would spread it out, and moves with the valence-band top from r²SCAN to HSE06.", "At a charge of −1, it has 1 Cl at 2.01 Å and 1 I at 2.54 Å, where Cl had 1 I at 2.41 Å, and lies 0.3 Å off the site, and one Cl atom has moved 1.3 Å towards the defect's site. At a charge of +1, it has 1 Cl at 2.04 Å and 1 I at 2.49 Å, where Cl had 1 I at 2.41 Å, and lies 0.6 Å off the site, and one Cl atom has moved 1.3 Å towards the defect's site. At a charge of 0 the defect has the localised hole. 49% of its orbital is on one I, with 38% in all on two Cl nearby. The I's 2 bonds to Cl, of 2.43 to 2.74 Å, shorten by 0.05 Å.", "By these energies the crystal can't form from Cl₂ and I₂ at 1000 K and 1 bar (−1.20 eV for Cl and −1.06 eV for I), so the growth that needs the least of those gases is taken, whether or not it is the best.", "At a charge of 0 the defect can capture an electron from the conduction-band bottom, which frees 1.24 eV. The atoms then move, by 5.0 amu^½ Å in mass-weighted distance, and give 0.76 eV to phonons, so the emission peaks at 0.48 eV. Of that relaxation, 0.30 eV is the correction for the cell's size, mostly for the ions' polarisation beyond it. The motion and its forces are only those within the cell. By the forces that set off that motion, the phonons' mean energy is 26 meV, and so the Huang–Rhys factor is 29. That makes the band 0.33 eV wide at half its height in the cold, and 0.48 eV at 300 K. The two states' parabolas cross 0.08 eV up, which is the classical barrier to capture without light. Any error in HSE06's gap passes into these energies. Stiff modes rule the phonons' mean energy, so the Huang–Rhys factor is a lower bound. By these energies so much of what the capture frees goes to phonons that it would hardly give light, so its peak and width are only for information. The electron is taken from its band's edge, though by this method it first traps itself in this crystal, by 0.67 eV, which would lower the zero-phonon line by as much. In our tests in GaN, this method's emission peaks were 0.15 to 0.9 eV too low.", "At a charge of +1 and −1 at least one starting structure didn't settle, or rearranged the whole cell, and is left out.", "By this method a hole also traps itself in the perfect crystal, by perhaps 0.30 eV, so no more than the rest of its depth binds it to the defect.", "These numbers aren't settled, and are only for information. Counted from the valence-band top, the runs put the level (+1/0) at 0.90 eV.", "Only the nearest neighbours are listed, so longer bonds may be left out. HSE06 often makes so wide a gap too narrow, by a few tenths of an eV or, in the widest, by over 2 eV, so levels may lie further from one edge or both than is given, and one just inside the true gap may be missed. The edges' error also passes into the formation energies of charged states, and of those with a shallow or localised carrier."]}, "run_times": {"this_property": ["Our DFT code, r²SCAN single point (16 atoms, 24 k-points): 18 s on 4 vCPUs (Intel Xeon).", "Our DFT code, r²SCAN single point (16 atoms, 90 k-points): 13 s on 16 vCPUs (Intel Xeon).", "Our DFT code, r²SCAN single point with band energies, 4 runs (16 atoms, 24 k-points): from 7 s (bands at 42 k-points) to 12 s (bands at 72 k-points) on 16 vCPUs (Intel Xeon), summing to 37 s.", "Our DFT code, r²SCAN single point with band energies, 3 runs (16 atoms): from 28 s to 29 s (both of those: 24 k-points, bands at 15 k-points) on 4 vCPUs (Intel Xeon), summing to 85 s.", "Our DFT code, HSE06 single point with band energies (16 atoms, 24 k-points, bands at 4 k-points): 95 s on 32 vCPUs (Intel Xeon).", "Our DFT code, r²SCAN DFPT Γ-point phonons, permittivity and Born charges with their ground state (16 atoms, 40 k-points, further k-points of its own for the field's response): 80 s on 16 vCPUs (Intel Xeon).", "pydefect, finite-size charge corrections, 14 runs: 1 to 2 s each on 4 vCPUs (AMD EPYC), summing to 27 s.", "Its runs, timed or not, include those on the perfect crystal, and any on an element, but not those behind its hull of competing phases."]}}